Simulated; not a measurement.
{"formula": "Sc3InN", "space_group": "Pm-3m", "property": "a calculation that gave no result", "of": {"calculation": "a search for hops in a learned potential", "settings": {"ion": "N", "by": "vacancy"}}, "method": {"name": "a search for hops in a learned potential, for the crystal as relaxed in r²SCAN", "program": "UPET 0.3.1, and the DFT code"}, "structure": {"cell": {"a": 4.455}, "sites": [["Sc", "3c", 0, 0.5, 0.5], ["In", "1a", 0, 0, 0], ["N", "1b", 0.5, 0.5, 0.5]], "relaxed_in": "r²SCAN", "starting_structure": "a measured one from the Crystallography Open Database"}, "ground_state": {"method": "r²SCAN", "program": "dft", "energy_above_hull_meV_per_atom": 0, "magnetic_order": "none"}, "notes_on_the_results": {"notes": ["No barrier is given for N by vacancies, since the search in the learned potential failed to reach the saddle of a hop that may decide the barrier, and a second search, in PET-OMat, gave no sound path either. So DFT had no sound path to calculate. The search ran in the learned potential PET-MAD, in a supercell of 80 atoms that repeats every 12.6 Å, with the crystal's lattice held. The vacancy and its saddles were then relaxed again in a cell of 320 atoms (17.8 Å), whose energies are given. Energies are counted from the vacancy's lowest form. The lowest hop is one of 6.30 Å along ⟨110⟩, with its saddle at 4.59 eV. Of 2 candidate hops, 1 was followed to a saddle. As the potential relaxes them, without DFT, the hops that it followed to a saddle cross the crystal in all three directions at 4.59 eV, which is at best an upper limit. That figure doesn't count as a value. Halfway along, and roughly relaxed by the potential in the smaller cell, one hop whose saddle wasn't reached lies at 3.33 eV. The search broke down there, so that is no result. Its band had its highest image at 5.73 eV when given up, which is no result either. The search was then repeated with PET-OMat as the potential. As the potential relaxes them, without DFT, the hops that it followed to a saddle cross the crystal in all three directions at 4.57 eV, which is at best an upper limit. That figure doesn't count as a value. Halfway along, and roughly relaxed by the potential in the smaller cell, one hop whose saddle wasn't reached lies at 3.25 eV (though its saddle is probably over 3.45). The search broke down there, so that is no result. Its band had its highest image at 4.44 eV when given up, which is no result either. Every barrier, place, length and energy here, but the perfect crystal's, comes from structures that the learned potential relaxed and DFT didn't. Fixed settings of the search for hops, unless a run says otherwise: BFGS relaxes the defect's forms to 0.015 eV/Å or for 150 steps, whichever comes first. A band starts with 5 to 9 images between its ends, and has springs of 1 eV/Å² and the improved tangent. FIRE moves it to 0.3 eV/Å or for 25 steps, and then, with its top image climbing and looser limits for the others, to 0.04 eV/Å or for 80 steps. A band that passes a resting place is split there. A top image that hasn't settled is then moved on its own, by BFGS. A hop is given up if its ends relax to other places, if over 0.12 eV/Å is left on its top image, or if an atom jumps over 2.2 Å between images. In a larger cell BFGS relaxes each form and saddle to 0.01 eV/Å or for 110 steps, with a saddle kept from moving along its band. Any band still running 120 minutes into the search is stopped, and so is any relaxation at 180 minutes. Within one search, any second potential only recalculates the energies, with no atom moved, and its figures aren't given here."]}, "run_times": {"this_calculation": ["The learned potential PET-MAD, relaxations and nudged elastic bands for a vacancy's hops (79 atoms, at least 1 path, minima and saddles relaxed again with 319 atoms): 16 min on 16 vCPUs (AMD EPYC).", "The learned potential PET-OMat, relaxations and nudged elastic bands for a vacancy's hops (79 atoms, at least 1 path, minima and saddles relaxed again with 319 atoms): 16 min on 16 vCPUs (AMD EPYC).", "Together these used 8.6 vCPU-hours."]}}